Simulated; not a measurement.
{"formula": "SrAuSi3", "space_group": "I4mm", "property": "sound and Debye temperature", "units": {"longitudinal speed of sound": "km/s", "transverse speed of sound": "km/s", "Debye temperature": "K"}, "notes": ["The starting structure is a calculated one from the Materials Project, with 5 atoms in the primitive cell.", "A method without structure_from relaxed the crystal itself. Its time sums all of its runs on this crystal, with any search of magnetic orders. A method with structure_from starts from that ground state, whose runs its time leaves out, and so does one with relaxed_again_from, which then relaxes the crystal by its own method. Runs on elements and free atoms, which many crystals share, are mostly left out too. Machines differ, so like runs' times can differ severalfold. K-points are counted before symmetry."], "notes_on_several_methods": [{"methods": ["B3LYP, from the polycrystal's moduli", "PBE0, from the polycrystal's moduli", "r²SCAN0, from the polycrystal's moduli", "r²SCANh, from the polycrystal's moduli"], "note": "With unscreened exchange a metal's shear constants may be further off."}, {"methods": ["B3LYP, from the polycrystal's moduli", "HSE06+D3, from the polycrystal's moduli", "HSE06, from the polycrystal's moduli", "HSEsol, from the polycrystal's moduli", "PBE0, from the polycrystal's moduli", "r²SCAN0, from the polycrystal's moduli", "r²SCANh, from the polycrystal's moduli"], "note": "Those differ slightly, which adds to the error of any difference between the runs, and can by itself fail a check."}], "calculated": {"the local density approximation": [{"method": "LDA, from the elastic constants", "program": "our DFT code", "structure_from": "LDA", "calculation": "Christoffel's equation for sound", "values": {"longitudinal speed of sound": 4.92, "transverse speed of sound": 2.65, "Debye temperature": 332}, "vCPU_hours": 1.3, "longest_run": "Our DFT code, LDA relaxation in a fixed cell for the elastic constants (5 atoms, 16×16×16 k-mesh, 5 steps): 2.8 min on 16 vCPUs (Intel Xeon)"}], "GGAs": [{"method": "AM05, from the elastic constants", "program": "VASP 6.6.1", "structure_from": "AM05", "calculation": "Christoffel's equation for sound", "values": {"longitudinal speed of sound": 4.87, "transverse speed of sound": 2.65, "Debye temperature": 329}}, {"method": "BLYP, from the elastic constants", "program": "our DFT code", "structure_from": "BLYP", "calculation": "Christoffel's equation for sound", "values": {"longitudinal speed of sound": 4.22, "transverse speed of sound": 2.25, "Debye temperature": 270}, "vCPU_hours": 0.7, "longest_run": "Our DFT code, BLYP relaxation in a fixed cell for the elastic constants (5 atoms, 15×15×15 k-mesh, 6 steps): 54 s on 16 vCPUs (AMD EPYC)"}, {"method": "PBE, from the elastic constants", "program": "our DFT code", "structure_from": "PBE", "calculation": "Christoffel's equation for sound", "values": {"longitudinal speed of sound": 4.66, "transverse speed of sound": 2.53, "Debye temperature": 310}, "vCPU_hours": 0.59, "longest_run": "Our DFT code, PBE relaxation in a fixed cell for the elastic constants (5 atoms, 15×15×15 k-mesh, 5 steps): 52 s on 16 vCPUs (AMD EPYC)"}, {"method": "PBEsol, from the elastic constants", "program": "our DFT code", "structure_from": "PBEsol", "calculation": "Christoffel's equation for sound", "values": {"longitudinal speed of sound": 4.85, "transverse speed of sound": 2.63, "Debye temperature": 326}, "vCPU_hours": 0.72, "longest_run": "Our DFT code, PBEsol relaxation in a fixed cell for the elastic constants (5 atoms, 16×16×16 k-mesh, 6 steps): 52 s on 16 vCPUs (AMD EPYC)"}, {"method": "revPBE, from the elastic constants", "program": "our DFT code", "structure_from": "revPBE", "calculation": "Christoffel's equation for sound", "values": {"longitudinal speed of sound": 4.58, "transverse speed of sound": 2.5, "Debye temperature": 305}, "vCPU_hours": 0.68, "longest_run": "Our DFT code, revPBE relaxation in a fixed cell for the elastic constants (5 atoms, 15×15×15 k-mesh, 4 steps): 56 s on 16 vCPUs (AMD EPYC)"}, {"method": "RPBE, from the elastic constants", "program": "our DFT code", "structure_from": "RPBE", "calculation": "Christoffel's equation for sound", "values": {"longitudinal speed of sound": 4.56, "transverse speed of sound": 2.5, "Debye temperature": 303}, "vCPU_hours": 0.48, "longest_run": "Our DFT code, RPBE relaxation in a fixed cell for the elastic constants (5 atoms, 15×15×15 k-mesh, 4 steps): 38 s on 16 vCPUs (AMD EPYC)"}], "GGAs with dispersion forces": [{"method": "BEEF-vdW, from the elastic constants", "program": "VASP 6.6.1", "structure_from": "BEEF-vdW", "calculation": "Christoffel's equation for sound", "values": {"longitudinal speed of sound": 4.54, "transverse speed of sound": 2.46, "Debye temperature": 301}}, {"method": "optB86b-vdW, from the elastic constants", "program": "VASP 6.6.1", "structure_from": "optB86b-vdW", "calculation": "Christoffel's equation for sound", "values": {"longitudinal speed of sound": 4.74, "transverse speed of sound": 2.56, "Debye temperature": 315}}, {"method": "optB88-vdW, from the elastic constants", "program": "VASP 6.6.1", "structure_from": "optB88-vdW", "calculation": "Christoffel's equation for sound", "values": {"longitudinal speed of sound": 4.6, "transverse speed of sound": 2.46, "Debye temperature": 301}}, {"method": "PBE+D3, from the elastic constants", "program": "our DFT code", "structure_from": "PBE+D3", "calculation": "Christoffel's equation for sound", "values": {"longitudinal speed of sound": 4.83, "transverse speed of sound": 2.62, "Debye temperature": 325}, "vCPU_hours": 0.96, "longest_run": "Our DFT code, PBE+D3 relaxation in a fixed cell for the elastic constants (5 atoms, 16×16×16 k-mesh, 5 steps): 1.8 min on 16 vCPUs (Intel Xeon)"}, {"method": "rev-vdW-DF2, from the elastic constants", "program": "VASP 6.6.1", "structure_from": "rev-vdW-DF2", "calculation": "Christoffel's equation for sound", "values": {"longitudinal speed of sound": 4.72, "transverse speed of sound": 2.55, "Debye temperature": 314}}, {"method": "revPBE+D3, from the elastic constants", "program": "our DFT code", "structure_from": "revPBE+D3", "calculation": "Christoffel's equation for sound", "values": {"longitudinal speed of sound": 4.88, "transverse speed of sound": 2.66, "Debye temperature": 332}, "vCPU_hours": 1.1, "longest_run": "Our DFT code, revPBE+D3 relaxation in a fixed cell for the elastic constants (5 atoms, 16×16×16 k-mesh, 6 steps): 92 s on 16 vCPUs (Intel Xeon)"}, {"method": "rVV10, from the elastic constants", "program": "VASP 6.6.1", "structure_from": "rVV10", "calculation": "Christoffel's equation for sound", "values": {"longitudinal speed of sound": 4.52, "transverse speed of sound": 2.41, "Debye temperature": 294}}, {"method": "vdW-DF-cx, from the elastic constants", "program": "VASP 6.6.1", "structure_from": "vdW-DF-cx", "calculation": "Christoffel's equation for sound", "values": {"longitudinal speed of sound": 4.81, "transverse speed of sound": 2.61, "Debye temperature": 322}}, {"method": "vdW-DF2, from the elastic constants", "program": "VASP 6.6.1", "structure_from": "vdW-DF2", "calculation": "Christoffel's equation for sound", "values": {"longitudinal speed of sound": 4.04, "transverse speed of sound": 2.11, "Debye temperature": 251}}, {"method": "vdW-DF3-opt2, from the elastic constants", "program": "VASP 6.6.1", "structure_from": "vdW-DF3-opt2", "calculation": "Christoffel's equation for sound", "values": {"longitudinal speed of sound": 4.74, "transverse speed of sound": 2.56, "Debye temperature": 315}}], "meta-GGAs": [{"method": "LAK, from the elastic constants", "program": "VASP 6.6.1", "structure_from": "LAK", "calculation": "Christoffel's equation for sound", "values": {"longitudinal speed of sound": 4.87, "transverse speed of sound": 2.68, "Debye temperature": 328}}, {"method": "MS2, from the elastic constants", "program": "VASP 6.6.1", "structure_from": "MS2", "calculation": "Christoffel's equation for sound", "values": {"longitudinal speed of sound": 4.91, "transverse speed of sound": 2.68, "Debye temperature": 332}}, {"method": "revTPSS, from the elastic constants", "program": "VASP 6.6.1", "structure_from": "revTPSS", "calculation": "Christoffel's equation for sound", "values": {"longitudinal speed of sound": 4.86, "transverse speed of sound": 2.67, "Debye temperature": 331}}, {"method": "r²SCAN+D3, from the elastic constants", "program": "our DFT code", "structure_from": "r²SCAN+D3", "calculation": "Christoffel's equation for sound", "values": {"longitudinal speed of sound": 4.98, "transverse speed of sound": 2.75, "Debye temperature": 340}, "vCPU_hours": 2.0, "longest_run": "Our DFT code, r²SCAN+D3 relaxation in a fixed cell for the elastic constants (5 atoms, 16×16×16 k-mesh, 5 steps): 3.2 min on 16 vCPUs (Intel Xeon)"}, {"method": "r²SCAN+D4, from the elastic constants", "program": "our DFT code", "structure_from": "r²SCAN+D4", "calculation": "Christoffel's equation for sound", "values": {"longitudinal speed of sound": 4.95, "transverse speed of sound": 2.74, "Debye temperature": 338}, "vCPU_hours": 1.4, "longest_run": "Our DFT code, r²SCAN+D4 relaxation in a fixed cell for the elastic constants (5 atoms, 15×15×15 k-mesh, 5 steps): 1.9 min on 16 vCPUs (AMD EPYC)"}, {"method": "r²SCAN+rVV10, from the elastic constants", "program": "our DFT code", "structure_from": "r²SCAN+rVV10", "calculation": "Christoffel's equation for sound", "values": {"longitudinal speed of sound": 4.96, "transverse speed of sound": 2.74, "Debye temperature": 338}, "vCPU_hours": 1.4, "longest_run": "Our DFT code, r²SCAN+rVV10 relaxation in a fixed cell for the elastic constants (5 atoms, 15×15×15 k-mesh, 4 steps): 1.8 min on 16 vCPUs (AMD EPYC)"}, {"method": "r²SCAN, from the elastic constants", "program": "our DFT code", "structure_from": "r²SCAN", "calculation": "Christoffel's equation for sound", "values": {"longitudinal speed of sound": 4.9, "transverse speed of sound": 2.71, "Debye temperature": 333}, "vCPU_hours": 1.2, "longest_run": "Our DFT code, r²SCAN relaxation in a fixed cell for the elastic constants (5 atoms, 15×15×15 k-mesh, 4 steps): 80 s on 16 vCPUs (AMD EPYC)"}, {"method": "r²SCAN, from the elastic constants", "program": "VASP 6.6.1", "structure_from": "r²SCAN", "calculation": "Christoffel's equation for sound", "values": {"longitudinal speed of sound": 4.9, "transverse speed of sound": 2.71, "Debye temperature": 333}}, {"method": "SCAN, from the elastic constants", "program": "VASP 6.6.1", "structure_from": "SCAN", "calculation": "Christoffel's equation for sound", "values": {"longitudinal speed of sound": 5.1, "transverse speed of sound": 2.83, "Debye temperature": 352}}], "hybrid functionals": [{"method": "B3LYP, from the polycrystal's moduli", "program": "our DFT code", "structure_from": "B3LYP", "calculation": "small strains in a hybrid", "notes": ["Our DFT code strained the relaxed crystal in B3LYP. Its stresses are corrected for a coarse k-mesh by runs of r²SCAN."], "values": {"Debye temperature": 304}, "vCPU_hours": 12, "longest_run": "Our DFT code, B3LYP relaxation in a fixed cell for the elastic constants (5 atoms, 147 k-points, 6 steps): 12 min on 16 vCPUs (Intel Xeon)", "notes_on_the_results": {"notes": ["With 243 k-points on the coarse mesh in place of 147, the bulk and shear moduli are 73.4 and 36.3 GPa, and single strains' stiffnesses move by up to 19%."]}}, {"method": "HSE06+D3, from the polycrystal's moduli", "program": "our DFT code", "structure_from": "HSE06+D3", "calculation": "small strains in HSE06", "notes": ["Our DFT code strained the relaxed crystal in HSE06+D3. Its stresses are corrected for a coarse k-mesh by runs of r²SCAN+rVV10."], "values": {"Debye temperature": 354}, "vCPU_hours": 7.0, "longest_run": "Our DFT code, HSE06+D3 relaxation in a fixed cell for the elastic constants (5 atoms, 147 k-points, 4 steps): 7.3 min on 16 vCPUs (AMD EPYC)", "notes_on_the_results": {"notes": ["With 243 k-points on the coarse mesh in place of 147, the bulk and shear moduli are 102 and 53.4 GPa, and single strains' stiffnesses move by up to 3%."]}}, {"method": "HSE06, from the polycrystal's moduli", "program": "our DFT code", "structure_from": "HSE06", "calculation": "small strains in HSE06", "notes": ["Our DFT code strained the relaxed crystal in HSE06. Its stresses are corrected for a coarse k-mesh by runs of r²SCAN."], "values": {"Debye temperature": 336}, "vCPU_hours": 7.0, "longest_run": "Our DFT code, HSE06 relaxation in a fixed cell for the elastic constants (5 atoms, 147 k-points, 4 steps): 4.2 min on 16 vCPUs (Intel Xeon)", "notes_on_the_results": {"notes": ["With 243 k-points on the coarse mesh in place of 147, the bulk and shear moduli are 88.9 and 47.2 GPa, and single strains' stiffnesses move by up to 3%."]}}, {"method": "HSEsol, from the polycrystal's moduli", "program": "our DFT code", "structure_from": "HSEsol", "calculation": "small strains in a hybrid", "notes": ["Our DFT code strained the relaxed crystal in HSEsol. Its stresses are corrected for a coarse k-mesh by runs of r²SCAN."], "values": {"Debye temperature": 343}, "vCPU_hours": 6.9, "longest_run": "Our DFT code, HSEsol relaxation in a fixed cell for the elastic constants (5 atoms, 147 k-points, 4 steps): 5.2 min on 16 vCPUs (Intel Xeon)", "notes_on_the_results": {"notes": ["With 243 k-points on the coarse mesh in place of 147, the bulk and shear moduli are 95.5 and 50.1 GPa, and single strains' stiffnesses move by up to 4%."]}}, {"method": "PBE0, from the polycrystal's moduli", "program": "our DFT code", "structure_from": "PBE0", "calculation": "small strains in a hybrid", "notes": ["Our DFT code strained the relaxed crystal in PBE0. Its stresses are corrected for a coarse k-mesh by runs of r²SCAN."], "values": {"Debye temperature": 333}, "vCPU_hours": 9.1, "longest_run": "Our DFT code, PBE0 relaxation in a fixed cell for the elastic constants (5 atoms, 147 k-points, 6 steps): 6.9 min on 16 vCPUs (Intel Xeon)", "notes_on_the_results": {"notes": ["With 243 k-points on the coarse mesh in place of 147, the bulk and shear moduli are 90.3 and 47.3 GPa, and single strains' stiffnesses move by up to 19%."]}}, {"method": "r²SCAN0, from the polycrystal's moduli", "program": "our DFT code", "structure_from": "r²SCAN0", "calculation": "small strains in a hybrid", "notes": ["Our DFT code strained the relaxed crystal in r²SCAN0. Its stresses are corrected for a coarse k-mesh by runs of r²SCAN."], "values": {"Debye temperature": 346}, "vCPU_hours": 22, "longest_run": "Our DFT code, r²SCAN0 relaxation in a fixed cell for the elastic constants (5 atoms, 147 k-points, 5 steps): 59 min on 16 vCPUs (Intel Xeon)", "notes_on_the_results": {"notes": ["With 243 k-points on the coarse mesh in place of 147, the bulk and shear moduli are 94.8 and 53.2 GPa, and single strains' stiffnesses move by up to 24%."]}}, {"method": "r²SCANh, from the polycrystal's moduli", "program": "our DFT code", "structure_from": "r²SCANh", "calculation": "small strains in a hybrid", "notes": ["Our DFT code strained the relaxed crystal in r²SCANh. Its stresses are corrected for a coarse k-mesh by runs of r²SCAN."], "values": {"Debye temperature": 340}, "vCPU_hours": 6.7, "longest_run": "Our DFT code, r²SCANh relaxation in a fixed cell for the elastic constants (5 atoms, 147 k-points, 5 steps): 4.8 min on 16 vCPUs (Intel Xeon)", "notes_on_the_results": {"notes": ["With 243 k-points on the coarse mesh in place of 147, the bulk and shear moduli are 91.3 and 48.7 GPa, and single strains' stiffnesses move by up to 9%."]}}]}, "without_a_value": [{"methods": ["Christoffel's equation for sound, on OFR2 in VASP"], "why": "Our set-up doesn't run it: It has no ground state to start from. The electrons did not reach self-consistency."}]}